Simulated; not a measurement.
{"formula": "Ru2MnGe", "space_group": "Fm-3m", "property": "relaxed structure and ground state", "method": {"name": "vdW-DF3-opt2", "program": "VASP 6.6.1", "in_general": "The crystal is relaxed with density functional theory in VASP, a plane-wave PAW code, using vdW-DF3-opt2, a nonlocal van der Waals functional, with spin. DFT starts from a learned potential's guess (PET-MAD or PET-OMat) where that lies near the starting structure, and from the starting structure too where the guess goes far. A few collinear magnetic orders are tried wherever a moment survives, and the relaxation keeps the starting symmetry unless such an order lowers it. All this is at 0 K, for perfectly ordered crystals, without zero-point energy, spin–orbit coupling or a Hubbard U. VASP gives the energies, forces and stresses, and our own optimiser moves the atoms and the cell, with the stress corrected for the finite cutoff.", "caveats": ["This functional's exchange is a GGA's, which makes a magnetic insulator's gap far too narrow, or closes it. In our test rev-vdW-DF2 gave NiCl₂ 1.0 eV, where HSE06 gave 4.2."]}, "notes": ["This functional's exchange is a GGA's, which makes a magnetic insulator's gap far too narrow, or closes it. In our test rev-vdW-DF2 gave NiCl₂ 1.0 eV, where HSE06 gave 4.2."], "values": {"volume_Å3_per_atom": 13.25, "density_g_per_cm3": 10.33, "formation_energy_eV_per_atom": -0.227, "band_gap_eV": 0.0, "magnetic_order": "antiferromagnetic", "net_spin_moment_μB_per_formula_unit": 0.0, "largest_atomic_spin_moment_μB": 2.97}, "structure": {"cell": {"a": 5.963}, "sites": [["Ru", "8c", 0.25, 0.25, 0.25], ["Mn", "4a", 0, 0, 0], ["Ge", "4b", 0.5, 0.5, 0.5]], "relaxed_in": "vdW-DF3-opt2", "starting_structure": "a calculated one from the Materials Cloud three-dimensional crystals database, as copied in the data set Massive Atomic Diversity", "before_relaxation": {"space_group": "Fm-3m", "cell": {"a": 5.924}, "sites": [["Ru", "8c", 0.25, 0.25, 0.25], ["Mn", "4a", 0, 0, 0], ["Ge", "4b", 0.5, 0.5, 0.5]]}}, "notes_on_the_results": {"notes": ["Relaxed Ru₂MnGe: space group Fm-3m, 4 atoms in the primitive cell, 13.25 Å³ per atom, 10.33 g/cm³", "Neighbours: Ru has 4 Mn at 2.58 Å, 4 Ge at 2.58 Å and 6 Ru at 2.98 Å. Mn has 8 Ru at 2.58 Å and 6 Ge at 2.98 Å. Ge has 8 Ru at 2.58 Å and 6 Mn at 2.98 Å.", "Formation energy: −0.227 eV per atom, from hcp Ru (space group P6_3/mmc), antiferromagnetic fcc Mn (space group Fm-3m, not its usual form) and Ge (space group Fd-3m).", "Magnetism: antiferromagnetic, with no net moment. Spins are opposed in half of the Mn–Mn pairs at 4.22 Å and in all at 5.96 Å. The spins form alternating (111) layers, 3.4 Å apart. The moments within atomic spheres, whose radii are about 0.4 of each atom's shortest bond and so grow with it, are Ru ±0.07, Mn ±2.97 μB.", "This is the lowest state found from five collinear starts. On the structure relaxed from parallel spins, rougher runs with fewer k-points give the states these energies in meV per Mn, by the share of Mn–Mn pairs that are opposed: this order (half at 4.21 Å and all at 5.96 Å), −37; parallel, 0; 2/3 at 4.21 Å and none at 5.96 Å, +48; 2/3 at 4.21 Å and 1/3 at 5.96 Å, +65. With each relaxed and with the full k-points, this state lies 34 meV per Mn below parallel spins. The list leaves out the state without moments, which lies at +1039.", "Band gap (vdW-DF3-opt2): none, so it is a metal. The density of states at the Fermi level, averaged over about 0.1 eV, is 0.64 per eV per atom."]}, "run_times": {"this_calculation": ["VASP, vdW-DF3-opt2 single point, 8 runs: from 24 s (4 atoms, 432 k-points, light settings) to 3.5 min (8 atoms, 500 k-points, spin-polarised) on 16 vCPUs, summing to 9.8 min.", "VASP, vdW-DF3-opt2 single point (16 atoms, 128 k-points, spin-polarised, light settings): 3.0 min on 32 vCPUs (Intel Xeon).", "The learned potential PET-OMat, finite-difference Hessian to precondition DFT's relaxation, 4 runs: from 9 s (4 atoms) to 12 s (8 atoms) on 4 vCPUs (AMD EPYC), summing to 42 s.", "VASP, vdW-DF3-opt2 relaxation, 4 runs (spin-polarised): from 80 s (4 atoms, 7×7×7 k-mesh, 2 steps) to 9.8 min (8 atoms, 500 k-points, 3 steps) on 16 vCPUs, summing to 22 min.", "VASP, vdW-DF3-opt2 single point with band energies (8 atoms, 500 k-points, bands at 150 k-points, spin-polarised): 6.2 min on 16 vCPUs (Intel Xeon).", "Together these used 12 vCPU-hours."]}}